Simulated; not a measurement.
{"formula": "GdYAgIn", "space_group": "F-43m", "property": "Bader charges", "method": {"name": "r²SCAN, with Bader's analysis of the density", "program": "our DFT code", "known_error": "In our tests on over 100 crystals, our DFT code's and VASP's mean charges of an element differed by 0.01 e in the median, and by about 0.3 e at most, in perchlorates, where our DFT code's match a calculation with all the electrons."}, "notes": ["A Bader charge is not an oxidation state: in a salt it's usually smaller, and in an alloy it also counts how the atoms share the space.", "Our own script averages the atoms' charges, and gives any maximum of the density on a bond between two like atoms of a non-metal or metalloid to those atoms.", "Electrons between the atoms, as in an electride, count as an atom's unless the density has a maximum there.", "The remaining notes are on the crystal's structure and ground state.", "r²SCAN can choose the wrong magnetic order in a metal."], "caution": "The crystal's structure or ground state is in some doubt; see the notes after the results.", "structure": {"cell": {"a": 7.442}, "sites": [["Gd", "4a", 0, 0, 0], ["Y", "4b", 0.5, 0.5, 0.5], ["Ag", "4c", 0.25, 0.25, 0.25], ["In", "4d", 0.75, 0.75, 0.75]], "relaxed_in": "r²SCAN", "starting_structure": "a calculated one from the Alexandria database"}, "values": {"mean_charges_e": {"Gd": 1.32, "Y": 1.54, "Ag": -1.22, "In": -1.64}, "mean_basin_volumes_Å3": {"Gd": 20.6, "Y": 18.0, "Ag": 29.3, "In": 35.2}}, "ground_state": {"method": "r²SCAN", "program": "our DFT code", "energy_above_hull_meV_per_atom": 5, "magnetic_order": "antiferromagnetic"}, "notes_on_the_results": {"notes": ["The remaining notes are on the crystal's structure and ground state.", "In its magnetic order, a distortion strains the crystal by up to 0.9%, which is averaged out in the structure that is given."]}, "run_times": {"this_property": ["Our DFT code, r²SCAN single point with Bader charges (8 atoms, 1,372 k-points, spin-polarised): 74 s on 16 vCPUs (Intel Xeon)."]}}